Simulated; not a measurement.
{"formula": "Rb3Na(SeO3)2", "space_group": "P-3m1", "property": "orbital make-up of the electronic states", "method": {"name": "r²SCAN, with Löwdin's projections of the states", "program": "our DFT code", "known_error": "In our tests on 61 crystals, our DFT code and VASP agreed within 0.05 eV on a centre and 1 point on a share nine times in ten, but another choice of orbitals often changes a share by 10 to 60% of itself, and typically moves a centre by 0.1 eV, or by 0.3 for an early metal's d and 0.7 for a metal's p."}, "notes": ["Our DFT code projects the states on free atoms' orbitals, made orthogonal by Löwdin's method, and our own script averages over energy, so counts and shares are approximate.", "A shell's centre is the mean energy of the middle 80% of its filled states, over all its element's atoms, and its marks are the means around their 10% and 90% points. Its count includes its share of the bonds, so a formally empty shell has one too.", "What a shell has below the lowest energy that is counted, as in the 2s bands of N, O and F, is left out, so its count can be short.", "Energies are from the valence-band top, and states are counted down to −12 eV, or −17 for Rb 4p. A shell may have gaps between its marks, so its centre is a mean and needn't be a level. Weight in a distant band can pull a mark far out, and the centre too.", "The shares of the highest filled and the lowest empty state are means over any states that are degenerate with them. Those within 0.3 eV can differ, since a flatter band nearby can outweigh that state.", "These states are calculated without spin–orbit coupling, which would split Rb 4p and Se 4p.", "The remaining notes are on the crystal's structure and ground state.", "The gap in r²SCAN is typically 20 to 30% too narrow, by our tests."], "caution": "Some of these results are doubtful; see the notes after them.", "values": {"filled_shells": {"Rb 4p": {"electrons_per_atom": 6.0, "centre_eV": -9.02, "lower_mark_eV": -9.2, "upper_mark_eV": -8.8}, "Se 4p": {"electrons_per_atom": 2.2, "centre_eV": -4.47, "lower_mark_eV": -6.1, "upper_mark_eV": -1.6}, "O 2p": {"electrons_per_atom": 5.0, "centre_eV": -1.97, "lower_mark_eV": -5.3, "upper_mark_eV": -0.4}}, "shares_within_0.3_eV_of_the_valence_band_top_percent": {"O 2p": 74, "Se 4p": 11, "the rest": 15}, "shares_within_0.3_eV_of_the_conduction_band_bottom_percent": {"Se 4p": 35, "O 2p": 21, "the rest": 44}, "shares_of_the_highest_filled_state_percent": {"O 2p": 77, "Se 4p": 10, "the rest": 13}, "shares_of_the_lowest_empty_state_percent": {"Se 4p": 33, "O 2p": 20, "the rest": 47}}, "structure": {"cell": {"a": 6.049, "c": 7.323}, "sites": [["Rb", "1a", 0, 0, 0], ["Rb", "2d", "1/3", "2/3", 0.3466], ["Na", "1b", 0, 0, 0.5], ["Se", "2d", "1/3", "2/3", 0.8045], ["O", "6i", 0.1864, 0.8136, 0.7074]], "relaxed_in": "r²SCAN", "starting_structure": "a calculated one from the Alexandria database"}, "ground_state": {"method": "r²SCAN", "program": "our DFT code", "energy_above_hull_meV_per_atom": 0, "magnetic_order": "none"}, "notes_on_the_results": {"notes": ["The highest energy at which Rb 4p holds most of the states is −8.74 eV, and the next band begins 3.55 eV above that.", "The rest of the states lies in shells that aren't named, such as most elements' outer s, or in no orbital, as between the atoms. At the conduction-band bottom it is so large that the named shells are a poor description. Most metals' empty p shells aren't projected on, so their neighbours' counts and shares take in part of that weight."]}, "run_times": {"this_property": ["Our DFT code, r²SCAN single point with density of states (12 atoms, 100 k-points, 968-point k-mesh for the density of states): 16 s on 16 vCPUs (Intel Xeon)."]}}